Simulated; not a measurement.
{"fragment": "Mo(PhMe)", "formula": "MoC7H8", "covered_by": "O*, 16 in the cell, or 9.1 a nm²", "abbreviations": {"PhMe": "toluene, C7H8"}, "face": "Mo(110)", "about": "Part of a network of reactions for the thermal atomic layer deposition of Mo on itself. The slab was cut from the crystal at rev-vdW-DF2's lattice (a = 3.149 Å), and is 6.7 Å thick, with its lowest 50% of atoms held. In rev-vdW-DF2's tests of this slab with Cl, CO and an adatom, a finer k-mesh than the energies' moved an energy of adsorption by up to 0.03 eV (1.5%), a wider cell (where the site was the same) by 0.02 eV (0.8%), and more held layers by 0.02 eV (0.9%), where the percentages are of those energies' mean size. ", "method": "Plane-wave PAW DFT in our DFT code. rev-vdW-DF2 made the structures and vibrations, from starts that learned potentials proposed, and r²SCAN+rVV10, optB88-vdW and RPBE are single points on those structures. optB88-vdW is close kin to rev-vdW-DF2, so their agreement shows little. RPBE has no dispersion, so it binds large fragments too weakly, to the slab and to each other. A star marks what is adsorbed. Energies are electronic, with no zero-point energy unless they say so. PET-MAD ran with D3 dispersion. The slab is Mo100, with its lowest 50 atoms held, in a cell of 1.75 nm² by 25 Å, with a dipole correction. Its k-mesh is 2×2 shifted for structures and 3×3 for energies, which are extrapolated from a Gaussian smearing of 0.2 eV. Each energy had a search for lower electronic states. rev-vdW-DF2's also tested for a magnet, and the other methods have spin only where it found one. In a bond or a structure the slab's atoms are marked (s) and the layer's (l), and z is from the slab's highest atom under the layer alone. Atoms count as bonded within 1.22 times the sum of their covalent radii plus 0.1 Å, and hollows of different stacking aren't told apart. Wavenumbers are with the slab held still, so by the reduced mass the stretch of a bond to one of its atoms is too low, by up to about half where that atom is much the lighter. The layer is held still too, so the stretch of a heavy atom's bond to one of its light atoms can be several times too low. The layer's copies are spectators, and whatever the equation names is added to them. Every structure has that same count, which stay whole on the slab but are arranged anew, and its energy is taken against the layer alone, as its own search arranged it, which needn't be the lowest way. What is added can squeeze the spectators into the rest of a small cell, which can cost more than on a wide face at this coverage. Only a metal atom that is added, bare or in a complex, may bond to spectators, and not if one of its ligands is their like. Any other bond to one counts as another species, and so as another step. Whether such a layer would form, or last at a process's temperature, isn't tested here.", "the_layer_alone_in_rev-vdW-DF2": {"copies_by_their_bonds": {"O to 3 Mo": 15, "O to 4 Mo": 1}}, "known_errors": ["Against 9 binding energies of H, O and small molecules on Ru, Rh and Ir, derived from measurements, the mean absolute error was 0.33 eV (29% of the mean size) in rev-vdW-DF2, 0.49 (43%) in r²SCAN+rVV10, 0.33 (29%) in optB88-vdW and 0.29 (25%) in RPBE. In rev-vdW-DF2, all of them were too strong. RPBE's error is mostly that of NH₃ and two alkanes, which it binds too weakly or not at all. In rev-vdW-DF2, 7 differences between them of over 0.2 eV (0.61 on average) were 25% off, and 100% had the right sign. So rev-vdW-DF2 missed our pass mark (0.2 eV and 25%, with differences under 50% off and 85% right in sign). Trends between faces are barely tested. No measured case had a halogen, a precursor or a large ligand, or was on Mo or a compound.", "In all 26 whole reactions that were checked against tabulated enthalpies (of metal halides, carbonyls and RuO₄), all four methods put the way from the gaseous precursor to the film too far uphill, by a mean 1.6 to 1.9 eV a molecule (47% to 57% of the mean size). Their spread doesn't show this error, and how it's shared among the steps is unknown.", "That check is of clean faces. Among spectators only two values were checked, water's binding among O on Ru and CO's barrier to burning among O on Rh (with 0.44 of a layer, against the measured 0.5), and the mean absolute error was 0.18 eV (20% of the mean size) in rev-vdW-DF2, 0.33 (37%) in r²SCAN+rVV10, 0.18 (21%) in optB88-vdW and 0.27 (30%) in RPBE. These are too few for a pass.", "A lower arrangement may exist. A fragment that is no step's reactant has seldom had such a start.", "Of 161 random states and tops on covered faces, a search twice as long from another seed found one lower by over 0.1 eV for 29 (18%), by 1.12 eV at most, and only a higher one for 25. It found one for 1 of the 2 that had none.", "In 14 random cases with no spin in the narrower cells, VASP's r²SCAN+rVV10 gave the saddles' heights over their two ends within 0.008 eV of this program's on average (1.0% of their mean size), and 0.04 eV at worst."], "search": "The learned potential PET-MAD relaxed 73 starts, and then 48 changes to the lowest. Some were set aside, as it broke up (1 start). Another learned potential relaxed the lowest again. DFT relaxed 4 of the proposed structures.", "reaction": "Mo(solid) + 7 CH4(g) → Mo(PhMe)* + 10 H2(g)", "its_energy_eV": {"covered": {"rev-vdW-DF2": 6.09, "r²SCAN+rVV10": 6.86, "optB88-vdW": 5.93, "RPBE": 8.22, "range": "2.29 eV, 34% of their mean size (0.93 eV without RPBE)", "signs": "agree"}, "clean": {"rev-vdW-DF2": 5.44, "r²SCAN+rVV10": 6.18, "optB88-vdW": 5.51, "RPBE": 8.09}}, "rise_from_the_clean_face_eV": {"rev-vdW-DF2": 0.65, "r²SCAN+rVV10": 0.68, "optB88-vdW": 0.41, "RPBE": 0.13, "range": "0.55 eV, 118% of their mean size (0.27 eV without RPBE)", "signs": "agree"}, "in_rev-vdW-DF2": {"bonded": "Mo to 4 Mo; Mo to a spectator's O (×2)", "bonded_on_the_clean_face": "Mo to 4 Mo; C to 1 Mo (×4); C to 2 Mo (×2)", "bonds_to_the_slab_Å": {"Mo1–Mo(s)": [2.71, 2.72, 2.79, 3.18]}, "own_bonds_Å": {"Mo1–C6": 2.39, "C2–C6": 1.5, "Mo1–C7": 2.3, "C6–C7": 1.41, "Mo1–C9": 2.29, "C7–C9": 1.44, "Mo1–C11": 2.34, "C9–C11": 1.41, "Mo1–C13": 2.32, "C11–C13": 1.41, "Mo1–C15": 2.3, "C6–C15": 1.43, "C13–C15": 1.43}, "bader_charge_e": 0.91, "bader_charges_e": {"Mo1": 1.03, "C2": 0.03, "C6": -0.07, "C7": -0.12, "C9": -0.12, "C11": -0.07, "C13": -0.13, "C15": -0.14}, "work_function_eV": {"the_layer_alone": 5.62, "with_it": 4.56}, "wavenumbers_cm-1": "57 70 82 124 146 168 175 218 297 310 326 346 392 461 503 594 615 769 773 833 891 903 938 956 976 1002 1005 1046 1124 1137 1188 1285 1350 1357 1378 1429 1434 1435 1467 1489 2933 2991 3028 3085 3094 3104 3113 3124", "to_the_nearest_spectators_Å": ["Mo1–O(l) 2.11", "Mo1–O(l) 2.13", "H16–O(l) 2.15"], "structure_Å": "Mo1 0.00 0.00 1.91; C2 0.73 -3.20 3.39; H3 1.46 -3.50 2.63; H4 1.08 -3.59 4.36; H5 -0.24 -3.67 3.16; C6 0.61 -1.71 3.47; C7 -0.60 -1.08 3.85; H8 -1.50 -1.70 3.94; C9 -0.70 0.33 4.07; H10 -1.64 0.78 4.37; C11 0.47 1.12 3.91; H12 0.40 2.20 4.03; C13 1.66 0.54 3.43; H14 2.53 1.17 3.23; C15 1.73 -0.86 3.16; H16 2.67 -1.31 2.84; Mo(s) 1.94 -1.41 -0.17; Mo(s) 1.17 1.14 -0.25; Mo(s) -0.70 -1.51 -0.24; Mo(s) -1.62 1.14 -0.07; O(l) -0.10 1.97 1.15; O(l) -1.90 -0.60 1.16; O(l) 3.25 -2.36 1.06"}, "notes": ["Some of the clean face's values are from a cell of another width.", "Mo(PhMe)* is bound differently on the clean face (Mo to 4 Mo; C to 1 Mo (×4); C to 2 Mo (×2)), so the two faces' values are of unlike states."], "doubts": ["Some of these results are doubtful; see the notes after them."], "notes_on_the_results": {"doubts": ["Mo(PhMe)* on the clean face has a ring that lies on the slab, and holds its Mo by only one carbon, so it's well on the way to splitting."]}, "run_times": ["a search for a fragment's layers with the learned potential PET-MAD (137 atoms): 3,365 s on 16 vCPUs (AMD EPYC).", "anneals by molecular dynamics, and relaxations with a learned potential, and not DFT (116 atoms): 121 s on one shared H100.", "relaxations with a learned potential, and not DFT, 2 runs (116 to 132 atoms): 2 to 3 s each on one shared H100.", "rev-vdW-DF2 relaxation of a slab in our DFT code, 8 runs (116 to 132 atoms): 97 to 1,105 s each on 16 vCPUs (AMD EPYC, Intel Xeon).", "rev-vdW-DF2 single point on a slab in our DFT code, with a search for lower electronic states, 3 runs (116 atoms): 46 to 705 s each on 16 vCPUs (AMD EPYC).", "a search for a fragment's poses with the learned potential PET-MAD (116 atoms): 971 s on 16 vCPUs (AMD EPYC).", "a search for a fragment's poses among spectators with the learned potential PET-MAD (132 atoms): 590 s on 16 vCPUs (AMD EPYC).", "r²SCAN+rVV10 single point on a slab in our DFT code, with a search for lower electronic states, 2 runs (116 to 132 atoms): 399 to 445 s each on 16 vCPUs (AMD EPYC).", "optB88-vdW single point on a slab in our DFT code, with a search for lower electronic states, 2 runs (116 to 132 atoms): 96 to 161 s each on 16 vCPUs (AMD EPYC).", "RPBE single point on a slab in our DFT code, with a search for lower electronic states, 2 runs (116 to 132 atoms): 96 to 112 s each on 16 vCPUs (AMD EPYC).", "a run of our DFT code that needed more memory (132 atoms): 587 s on 16 vCPUs (AMD EPYC).", "rev-vdW-DF2 single point on a slab in our DFT code, with a search for lower electronic states (132 atoms): 393 s on 32 vCPUs (AMD EPYC).", "rev-vdW-DF2 force constants of an adsorbate by finite differences in our DFT code, 3 runs (132 atoms): 1,420 to 1,884 s each on 16 vCPUs (AMD EPYC)."]}